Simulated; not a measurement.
{"formula": "C2H8N2O7V2Zn2", "space_group": "P2_1", "property": "electric field gradients and quadrupole couplings", "method": {"name": "r²SCAN+U+rVV10 (U = 1 eV on V)", "program": "dft", "known_error": "In our tests on 74 crystals, none a known magnet or with a U, 83 quadrupole couplings lay typically 10% from the measured ones, but small ones can be far off, and in four salts with nearly degenerate d orbitals Fe's Mössbauer splittings were mostly 1.6 to 3 times too large."}, "notes": ["The gradients are for atoms at rest. Vzz is the tensor's principal value of largest size. A coupling is the size of eQVzz/h, for the isotope's tabulated quadrupole moment Q (Stone, IAEA, INDC(NDS)-0833, 2021). A site's number counts its element's sites in the structure's order.", "Our tests had no ²H, and no ¹⁴N in a molecule. Where water or a CH₃, NH₃ or NH₄ group turns, a measured coupling is an average, and can be far smaller.", "The remaining notes are on the crystal's structure and ground state.", "In our tests on oxides, the gap in r²SCAN with a U missed measured ones by 0.5 eV on average, and was about as often too wide as too narrow."], "caution": "Some of these results are doubtful; see the notes after them.", "values": {"sites": {"N1": {"Vzz_1e21_V_per_m2": -5.5, "asymmetry": 0.58, "isotope": "14N", "quadrupole_coupling_size_MHz": 2.72, "highest_NQR_line_MHz": 2.43}, "N2": {"Vzz_1e21_V_per_m2": -5.46, "asymmetry": 0.51, "isotope": "14N", "quadrupole_coupling_size_MHz": 2.7, "highest_NQR_line_MHz": 2.37}, "H1": {"Vzz_1e21_V_per_m2": 3.0, "asymmetry": 0.11, "isotope": "2H", "quadrupole_coupling_size_MHz": 0.207, "highest_NQR_line_MHz": 0.161}, "H2": {"Vzz_1e21_V_per_m2": 2.62, "asymmetry": 0.08, "isotope": "2H", "quadrupole_coupling_size_MHz": 0.181, "highest_NQR_line_MHz": 0.139}, "H3": {"Vzz_1e21_V_per_m2": 3.31, "asymmetry": 0.07, "isotope": "2H", "quadrupole_coupling_size_MHz": 0.229, "highest_NQR_line_MHz": 0.176}, "H4": {"Vzz_1e21_V_per_m2": 2.67, "asymmetry": 0.05, "isotope": "2H", "quadrupole_coupling_size_MHz": 0.184, "highest_NQR_line_MHz": 0.141}, "H5": {"Vzz_1e21_V_per_m2": 2.71, "asymmetry": 0.07, "isotope": "2H", "quadrupole_coupling_size_MHz": 0.187, "highest_NQR_line_MHz": 0.144}, "H6": {"Vzz_1e21_V_per_m2": 3.06, "asymmetry": 0.09, "isotope": "2H", "quadrupole_coupling_size_MHz": 0.211, "highest_NQR_line_MHz": 0.163}, "H7": {"Vzz_1e21_V_per_m2": 2.75, "asymmetry": 0.06, "isotope": "2H", "quadrupole_coupling_size_MHz": 0.19, "highest_NQR_line_MHz": 0.145}, "H8": {"Vzz_1e21_V_per_m2": 3.3, "asymmetry": 0.09, "isotope": "2H", "quadrupole_coupling_size_MHz": 0.228, "highest_NQR_line_MHz": 0.176}, "Zn1": {"Vzz_1e21_V_per_m2": -4.93, "asymmetry": 0.16, "isotope": "67Zn", "quadrupole_coupling_size_MHz": 14.5, "highest_NQR_line_MHz": 4.34}, "Zn2": {"Vzz_1e21_V_per_m2": -3.35, "asymmetry": 0.97, "isotope": "67Zn", "quadrupole_coupling_size_MHz": 9.88, "highest_NQR_line_MHz": 2.63}, "V1": {"Vzz_1e21_V_per_m2": -2.58, "asymmetry": 0.91, "Vzz_axis": "at 37° to its shortest bond (to O)", "isotope": "51V", "quadrupole_coupling_size_MHz": 3.24, "highest_NQR_line_MHz": 0.632}, "V2": {"Vzz_1e21_V_per_m2": 2.13, "asymmetry": 0.72, "Vzz_axis": "at 82° to its shortest bond (to O)", "isotope": "51V", "quadrupole_coupling_size_MHz": 2.67, "highest_NQR_line_MHz": 0.542}, "C1": {"Vzz_1e21_V_per_m2": 2.84, "asymmetry": 0.37}, "C2": {"Vzz_1e21_V_per_m2": 2.92, "asymmetry": 0.28}, "O1": {"Vzz_1e21_V_per_m2": -2.46, "asymmetry": 0.62, "isotope": "17O", "quadrupole_coupling_size_MHz": 1.52, "highest_NQR_line_MHz": 0.429}, "O2": {"Vzz_1e21_V_per_m2": 4.03, "asymmetry": 0.54, "isotope": "17O", "quadrupole_coupling_size_MHz": 2.49, "highest_NQR_line_MHz": 0.712}, "O3": {"Vzz_1e21_V_per_m2": -2.64, "asymmetry": 0.96, "isotope": "17O", "quadrupole_coupling_size_MHz": 1.63, "highest_NQR_line_MHz": 0.435}, "O4": {"Vzz_1e21_V_per_m2": 3.12, "asymmetry": 0.13, "isotope": "17O", "quadrupole_coupling_size_MHz": 1.93, "highest_NQR_line_MHz": 0.577}, "O5": {"Vzz_1e21_V_per_m2": 2.76, "asymmetry": 0.76, "isotope": "17O", "quadrupole_coupling_size_MHz": 1.71, "highest_NQR_line_MHz": 0.471}, "O6": {"Vzz_1e21_V_per_m2": 4.08, "asymmetry": 0.79, "isotope": "17O", "quadrupole_coupling_size_MHz": 2.53, "highest_NQR_line_MHz": 0.692}, "O7": {"Vzz_1e21_V_per_m2": -3.98, "asymmetry": 0.31, "isotope": "17O", "quadrupole_coupling_size_MHz": 2.46, "highest_NQR_line_MHz": 0.725}}}, "structure": {"cell": {"a": 7.017, "b": 8.502, "c": 8.087, "beta": 111.64}, "sites": [["N", "2a", 0.0341, 0, 0.3642], ["N", "2a", 0.4139, 0.2883, 0.9686], ["H", "2a", 0.0368, 0.6038, 0.6281], ["H", "2a", 0.0456, 0.2691, 0.723], ["H", "2a", 0.1241, 0.9701, 0.4913], ["H", "2a", 0.1951, 0.3502, 0.609], ["H", "2a", 0.2104, 0.4702, 0.9687], ["H", "2a", 0.3244, 0.1893, 0.9479], ["H", "2a", 0.3838, 0.5149, 0.8628], ["H", "2a", 0.483, 0.7698, 0.0915], ["Zn", "2a", 0.2248, 0.0339, 0.2326], ["Zn", "2a", 0.4562, 0.8138, 0.7674], ["V", "2a", 0.024, 0.8971, 0.8048], ["V", "2a", 0.3855, 0.632, 0.3974], ["C", "2a", 0.1223, 0.3757, 0.7047], ["C", "2a", 0.2837, 0.4239, 0.881], ["O", "2a", 0.1201, 0.2651, 0.1447], ["O", "2a", 0.1425, 0.5406, 0.3431], ["O", "2a", 0.1574, 0.8044, 0.6949], ["O", "2a", 0.19, 0.9879, 0.9875], ["O", "2a", 0.356, 0.811, 0.3116], ["O", "2a", 0.4739, 0.0263, 0.6915], ["O", "2a", 0.4913, 0.1422, 0.3706]], "relaxed_in": "r²SCAN+U+rVV10 (U = 1 eV on V)", "starting_structure": "a measured one from the Crystallography Open Database"}, "ground_state": {"method": "r²SCAN+U+rVV10", "program": "dft", "energy_above_hull_meV_per_atom": 89, "magnetic_order": "none"}, "notes_on_the_results": {"notes": ["By Löwdin's projections, V1's d orbitals hold 3.26 electrons, and dxy + dx²−y² − (dxz + dyz)/2 − dz² is −0.09, with z along the axis of Vzz; V2's d orbitals hold 3.24 electrons, and dxy + dx²−y² − (dxz + dyz)/2 − dz² is +0.11, with z along the axis of Vzz. These counts move charge from anions to cations, so they compare only between sites with like neighbours, and to about 0.03 electron. A positive imbalance makes Vzz more positive, but uneven p orbitals, which aren't counted, often outweigh it.", "Where the asymmetry is near 1, Vzz's sign and axis say little."]}, "run_times": {"this_property": ["r²SCAN+U+rVV10 single point with electric field gradients (46 atoms, 90 k-points): 49 s on 16 vCPUs (AMD EPYC).", "r²SCAN+U+rVV10 single point (46 atoms, 90 k-points): 45 s on 16 vCPUs (AMD EPYC).", "Together these used 25 vCPU-minutes."]}}